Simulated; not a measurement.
{"material": "amorphous Be₀.₆Ga₀.₄O₁.₂ on 4H-SiC", "family": "amorphous insulators on GaN and silicon carbide", "design": {"channel": "4H-SiC", "host": "Be", "guest": "Ga", "share": 0.4, "nitrogen": 0}, "what": "one periodic stack of amorphous Be₀.₆Ga₀.₄O₁.₂ and 4H-SiC(0001), with two interfaces", "formula": "Be36Ga24C120H24O84Si120", "method": "Quenched from the melt with the learned potential PET-MAD, and partly relaxed in r²SCAN with the channel's inner planes held. The barriers use this stack's line-up, HSE06 edges for the channel, and dielectric-dependent PBE0 edges for the vibrating glass. The channel is two mirrored halves, whose backs are capped with hydrogen and face each other across a gap.", "check_against_measurements": {"summary": "Barriers for holes were compared with 18 photoemission values from three groups, mostly of simple oxides on GaN. A change of insulator within one group's values was 0.63 eV off, against 1.03 eV for predicting no change, but among the metal oxides alone it was hardly better than predicting no change. Barriers for electrons failed the same check (1.6 eV off, no better than no change), and oxynitrides, the interface's own dipole and the other properties are unchecked.", "properties": {"barrier for holes": {"bar": "missed, with an error in a change of 0.63 eV, where 0.5 was allowed and predicting no change gives 1.03", "least_change_taken_as_resolved": "0.65 eV"}}, "failed": {"barrier for electrons": "an error in a change of 1.63 eV, against a bar of 0.50 and 1.60 for predicting no change"}}, "known_limit": "Against 12 measured cases on GaN and SiC, ten of this method's conduction edges were within about 0.8 eV, as often high as low. MgO's was about 3 eV too low, and that of an oxide of Al and Ti 1.5 eV too high. So a change in the barrier for electrons between insulators was no better than predicting none.", "caveats": ["By our own rule, a cell is partly crystallised if its cations' strongest Bragg peak is over half a perfect crystal's. Glassy ones have 0.15 to 0.4 of it, and some lie between.", "The hybrid's gaps of these glasses can miss those of real films by about 2 eV either way. Silica's is 9.9 eV against a measured 8.9 (Afanas'ev and Stesmans, 2000), and MgO's barriers on GaN are 2.3 eV for holes and 0.1 for electrons, against a measured 1.2 and 2.8 (Supardan and colleagues, 2019)."], "quench_ps": 14.1, "partly_crystallised": false, "strongest_bragg_peak_of_the_cations": 0.187, "barriers_ev": {"electrons": 0.427, "holes": 2.722}, "r2scan_gap_at_one_k_point_ev": 2.083, "largest_force_left_ev_angstrom": 0.053, "structure_from_learned_potential": {"lattice_angstrom": [[9.228, 5.328, 0.0], [-9.228, 5.328, 0.0], [0.0, 0.0, 45.684]], "sites_fractional": [["Si", 0.998, 0.5013, 0.5996], ["Si", 0.1713, 0.8374, 0.5986], ["Si", 0.9994, 1.0, 0.5979], ["Si", 0.162, 0.3323, 0.5995], ["Si", 0.3289, 0.6585, 0.6003], ["Si", 0.343, 0.1694, 0.6005], ["Si", 0.4957, 0.4986, 0.5998], ["Si", 0.6667, 0.836, 0.5998], ["Si", 0.4995, 0.9969, 0.5999], ["Si", 0.6673, 0.3428, 0.6012], ["Si", 0.8354, 0.6718, 0.5982], ["Si", 0.8299, 0.1651, 0.5993], ["C", 0.1664, 0.6669, 0.5867], ["C", 0.3369, 0.002, 0.5857], ["C", 0.1703, 0.1676, 0.5874], ["C", 0.3299, 0.496, 0.5854], ["C", 0.4968, 0.8299, 0.5864], ["C", 0.5016, 0.3367, 0.5858], ["C", 0.665, 0.6669, 0.5867], ["C", 0.8337, 0.001, 0.585], ["C", 0.6643, 0.1698, 0.5878], ["C", 0.834, 0.503, 0.586], ["C", 0.0031, 0.8361, 0.5852], ["C", 0.9971, 0.3341, 0.5858], ["Si", 0.1668, 0.6666, 0.5449], ["Si", 0.3343, 0.0007, 0.5445], ["Si", 0.1679, 0.1673, 0.5451], ["Si", 0.3327, 0.4992, 0.5445], ["Si", 0.4991, 0.8324, 0.545], ["Si", 0.5003, 0.3338, 0.5447], ["Si", 0.6659, 0.6665, 0.5449], ["Si", 0.8333, 0.0001, 0.5443], ["Si", 0.6658, 0.1674, 0.5454], ["Si", 0.8331, 0.4999, 0.5446], ["Si", 0.0005, 0.8338, 0.5441], ["Si", 0.9995, 0.3336, 0.5446], ["C", 0.1667, 0.5, 0.5311], ["C", 0.3333, 0.8333, 0.5311], ["C", 0.1667, 1.0, 0.5311], ["C", 0.3333, 0.3333, 0.5311], ["C", 0.5, 0.6667, 0.5311], ["C", 0.5, 0.1667, 0.5311], ["C", 0.6667, 0.5, 0.5311], ["C", 0.8333, 0.8333, 0.5311], ["C", 0.6667, 1.0, 0.5311], ["C", 0.8333, 0.3333, 0.5311], ["C", 0.0, 0.6667, 0.5311], ["C", 0.0, 0.1667, 0.5311], ["Si", 0.1667, 0.5, 0.4896], ["Si", 0.3333, 0.8333, 0.4896], ["Si", 0.1667, 1.0, 0.4896], ["Si", 0.3333, 0.3333, 0.4896], ["Si", 0.5, 0.6667, 0.4896], ["Si", 0.5, 0.1667, 0.4896], ["Si", 0.6667, 0.5, 0.4896], ["Si", 0.8333, 0.8333, 0.4896], ["Si", 0.6667, 1.0, 0.4896], ["Si", 0.8333, 0.3333, 0.4896], ["Si", 0.0, 0.6667, 0.4896], ["Si", 0.0, 0.1667, 0.4896], ["C", 0.1667, 0.6667, 0.4758], ["C", 0.3333, 0.0, 0.4758], ["C", 0.1667, 0.1667, 0.4758], ["C", 0.3333, 0.5, 0.4758], ["C", 0.5, 0.8333, 0.4758], ["C", 0.5, 0.3333, 0.4758], ["C", 0.6667, 0.6667, 0.4758], ["C", 0.8333, 0.0, 0.4758], ["C", 0.6667, 0.1667, 0.4758], ["C", 0.8333, 0.5, 0.4758], ["C", 0.0, 0.8333, 0.4758], ["C", 0.0, 0.3333, 0.4758], ["Si", 0.1667, 0.6667, 0.4345], ["Si", 0.3333, 0.0, 0.4345], ["Si", 0.1667, 0.1667, 0.4345], ["Si", 0.3333, 0.5, 0.4345], ["Si", 0.5, 0.8333, 0.4345], ["Si", 0.5, 0.3333, 0.4345], ["Si", 0.6667, 0.6667, 0.4345], ["Si", 0.8333, 0.0, 0.4345], ["Si", 0.6667, 0.1667, 0.4345], ["Si", 0.8333, 0.5, 0.4345], ["Si", 0.0, 0.8333, 0.4345], ["Si", 0.0, 0.3333, 0.4345], ["C", 1.0, 0.5, 0.4209], ["C", 0.1667, 0.8333, 0.4209], ["C", 0.0, 0.0, 0.4209], ["C", 0.1667, 0.3333, 0.4209], ["C", 0.3333, 0.6667, 0.4209], ["C", 0.3333, 0.1667, 0.4209], ["C", 0.5, 0.5, 0.4209], ["C", 0.6667, 0.8333, 0.4209], ["C", 0.5, 1.0, 0.4209], ["C", 0.6667, 0.3333, 0.4209], ["C", 0.8333, 0.6667, 0.4209], ["C", 0.8333, 0.1667, 0.4209], ["Si", 1.0, 0.5, 0.3794], ["Si", 0.1667, 0.8333, 0.3794], ["Si", 0.0, 0.0, 0.3794], ["Si", 0.1667, 0.3333, 0.3794], ["Si", 0.3333, 0.6667, 0.3794], ["Si", 0.3333, 0.1667, 0.3794], ["Si", 0.5, 0.5, 0.3794], ["Si", 0.6667, 0.8333, 0.3794], ["Si", 0.5, 1.0, 0.3794], ["Si", 0.6667, 0.3333, 0.3794], ["Si", 0.8333, 0.6667, 0.3794], ["Si", 0.8333, 0.1667, 0.3794], ["C", 0.1667, 0.6667, 0.3656], ["C", 0.3333, 0.0, 0.3656], ["C", 0.1667, 0.1667, 0.3656], ["C", 0.3333, 0.5, 0.3656], ["C", 0.5, 0.8333, 0.3656], ["C", 0.5, 0.3333, 0.3656], ["C", 0.6667, 0.6667, 0.3656], ["C", 0.8333, 0.0, 0.3656], ["C", 0.6667, 0.1667, 0.3656], ["C", 0.8333, 0.5, 0.3656], ["C", 0.0, 0.8333, 0.3656], ["C", 0.0, 0.3333, 0.3656], ["H", 0.1667, 0.6667, 0.3422], ["H", 0.3333, 0.0, 0.3422], ["H", 0.1667, 0.1667, 0.3422], ["H", 0.3333, 0.5, 0.3422], ["H", 0.5, 0.8333, 0.3422], ["H", 0.5, 0.3333, 0.3422], ["H", 0.6667, 0.6667, 0.3422], ["H", 0.8333, 0.0, 0.3422], ["H", 0.6667, 0.1667, 0.3422], ["H", 0.8333, 0.5, 0.3422], ["H", 0.0, 0.8333, 0.3422], ["H", 0.0, 0.3333, 0.3422], ["Si", 0.0031, 0.5108, 0.0007], ["Si", 0.1714, 0.8373, 0.0007], ["Si", 0.0043, 0.0057, 0.0005], ["Si", 0.1739, 0.3396, 0.0013], ["Si", 0.3275, 0.6648, 0.999], ["Si", 0.3307, 0.1673, 0.0007], ["Si", 0.5052, 0.5025, 0.9999], ["Si", 0.6634, 0.8323, 0.9969], ["Si", 0.4993, 0.0086, 0.9991], ["Si", 0.6703, 0.337, 0.9989], ["Si", 0.8378, 0.6793, 0.9981], ["Si", 0.8367, 0.1723, 0.9987], ["C", 0.1682, 0.6713, 0.0148], ["C", 0.3344, 0.0037, 0.0146], ["C", 0.1674, 0.171, 0.0149], ["C", 0.3383, 0.5059, 0.014], ["C", 0.4976, 0.8364, 0.0109], ["C", 0.5009, 0.3334, 0.0131], ["C", 0.669, 0.6717, 0.0133], ["C", 0.8322, 0.0013, 0.0117], ["C", 0.6692, 0.1694, 0.0134], ["C", 0.8337, 0.5072, 0.0125], ["C", 0.0051, 0.8392, 0.0138], ["C", 0.0032, 0.3399, 0.013], ["Si", 0.1671, 0.6674, 0.0555], ["Si", 0.3336, 0.0005, 0.0554], ["Si", 0.1667, 0.1672, 0.0557], ["Si", 0.3345, 0.5014, 0.0551], ["Si", 0.4996, 0.8337, 0.0539], ["Si", 0.5003, 0.3332, 0.0547], ["Si", 0.6673, 0.6678, 0.0545], ["Si", 0.8324, 0.9997, 0.0542], ["Si", 0.667, 0.1668, 0.0547], ["Si", 0.833, 0.5015, 0.0545], ["Si", 0.0007, 0.834, 0.055], ["Si", 0.0002, 0.3343, 0.0548], ["C", 0.1667, 0.5, 0.0688], ["C", 0.3333, 0.8333, 0.0688], ["C", 0.1667, 1.0, 0.0688], ["C", 0.3333, 0.3333, 0.0688], ["C", 0.5, 0.6667, 0.0688], ["C", 0.5, 0.1667, 0.0688], ["C", 0.6667, 0.5, 0.0688], ["C", 0.8333, 0.8333, 0.0688], ["C", 0.6667, 1.0, 0.0688], ["C", 0.8333, 0.3333, 0.0688], ["C", 0.0, 0.6667, 0.0688], ["C", 0.0, 0.1667, 0.0688], ["Si", 0.1667, 0.5, 0.1102], ["Si", 0.3333, 0.8333, 0.1102], ["Si", 0.1667, 1.0, 0.1102], ["Si", 0.3333, 0.3333, 0.1102], ["Si", 0.5, 0.6667, 0.1102], ["Si", 0.5, 0.1667, 0.1102], ["Si", 0.6667, 0.5, 0.1102], ["Si", 0.8333, 0.8333, 0.1102], ["Si", 0.6667, 1.0, 0.1102], ["Si", 0.8333, 0.3333, 0.1102], ["Si", 0.0, 0.6667, 0.1102], ["Si", 0.0, 0.1667, 0.1102], ["C", 0.1667, 0.6667, 0.124], ["C", 0.3333, 0.0, 0.124], ["C", 0.1667, 0.1667, 0.124], ["C", 0.3333, 0.5, 0.124], ["C", 0.5, 0.8333, 0.124], ["C", 0.5, 0.3333, 0.124], ["C", 0.6667, 0.6667, 0.124], ["C", 0.8333, 0.0, 0.124], ["C", 0.6667, 0.1667, 0.124], ["C", 0.8333, 0.5, 0.124], ["C", 0.0, 0.8333, 0.124], ["C", 0.0, 0.3333, 0.124], ["Si", 0.1667, 0.6667, 0.1654], ["Si", 0.3333, 0.0, 0.1654], ["Si", 0.1667, 0.1667, 0.1654], ["Si", 0.3333, 0.5, 0.1654], ["Si", 0.5, 0.8333, 0.1654], ["Si", 0.5, 0.3333, 0.1654], ["Si", 0.6667, 0.6667, 0.1654], ["Si", 0.8333, 0.0, 0.1654], ["Si", 0.6667, 0.1667, 0.1654], ["Si", 0.8333, 0.5, 0.1654], ["Si", 0.0, 0.8333, 0.1654], ["Si", 0.0, 0.3333, 0.1654], ["C", 1.0, 0.5, 0.179], ["C", 0.1667, 0.8333, 0.179], ["C", 0.0, 0.0, 0.179], ["C", 0.1667, 0.3333, 0.179], ["C", 0.3333, 0.6667, 0.179], ["C", 0.3333, 0.1667, 0.179], ["C", 0.5, 0.5, 0.179], ["C", 0.6667, 0.8333, 0.179], ["C", 0.5, 1.0, 0.179], ["C", 0.6667, 0.3333, 0.179], ["C", 0.8333, 0.6667, 0.179], ["C", 0.8333, 0.1667, 0.179], ["Si", 1.0, 0.5, 0.2205], ["Si", 0.1667, 0.8333, 0.2205], ["Si", 0.0, 0.0, 0.2205], ["Si", 0.1667, 0.3333, 0.2205], ["Si", 0.3333, 0.6667, 0.2205], ["Si", 0.3333, 0.1667, 0.2205], ["Si", 0.5, 0.5, 0.2205], ["Si", 0.6667, 0.8333, 0.2205], ["Si", 0.5, 1.0, 0.2205], ["Si", 0.6667, 0.3333, 0.2205], ["Si", 0.8333, 0.6667, 0.2205], ["Si", 0.8333, 0.1667, 0.2205], ["C", 0.1667, 0.6667, 0.2343], ["C", 0.3333, 0.0, 0.2343], ["C", 0.1667, 0.1667, 0.2343], ["C", 0.3333, 0.5, 0.2343], ["C", 0.5, 0.8333, 0.2343], ["C", 0.5, 0.3333, 0.2343], ["C", 0.6667, 0.6667, 0.2343], ["C", 0.8333, 0.0, 0.2343], ["C", 0.6667, 0.1667, 0.2343], ["C", 0.8333, 0.5, 0.2343], ["C", 0.0, 0.8333, 0.2343], ["C", 0.0, 0.3333, 0.2343], ["H", 0.1667, 0.6667, 0.2577], ["H", 0.3333, 0.0, 0.2577], ["H", 0.1667, 0.1667, 0.2577], ["H", 0.3333, 0.5, 0.2577], ["H", 0.5, 0.8333, 0.2577], ["H", 0.5, 0.3333, 0.2577], ["H", 0.6667, 0.6667, 0.2577], ["H", 0.8333, 0.0, 0.2577], ["H", 0.6667, 0.1667, 0.2577], ["H", 0.8333, 0.5, 0.2577], ["H", 0.0, 0.8333, 0.2577], ["H", 0.0, 0.3333, 0.2577], ["O", 0.0164, 0.5329, 0.9646], ["O", 0.6521, 0.8184, 0.9608], ["Be", 0.8696, 0.1374, 0.7592], ["O", 0.7868, 0.9675, 0.7585], ["O", 0.4296, 0.1598, 0.7359], ["O", 0.3843, 0.7043, 0.8614], ["Be", 0.6254, 0.561, 0.7448], ["O", 0.975, 0.0807, 0.8344], ["O", 0.5893, 0.9743, 0.8145], ["Be", 0.1749, 0.1835, 0.9531], ["O", 0.2752, 0.2565, 0.8297], ["O", 0.9746, 0.7182, 0.6815], ["Be", 0.1058, 0.4277, 0.8519], ["O", 0.1112, 0.2105, 0.781], ["O", 0.3016, 0.1419, 0.9649], ["O", 0.9599, 0.7918, 0.7825], ["O", 0.4753, 0.35, 0.6851], ["Be", 0.2557, 0.2584, 0.7968], ["O", 0.1659, 0.197, 0.9187], ["O", 0.3855, 0.3036, 0.7768], ["Ga", 0.1416, 0.0834, 0.7088], ["Be", 0.6082, 0.5138, 0.8857], ["O", 0.194, 0.8375, 0.9643], ["O", 0.806, 0.449, 0.692], ["Ga", 0.5722, 0.3624, 0.7879], ["Be", 0.7169, 0.3405, 0.9039], ["O", 0.0218, 0.0169, 0.9643], ["Be", 0.5117, 0.1127, 0.7578], ["O", 0.2251, 0.487, 0.7641], ["Ga", 0.128, 0.4748, 0.6619], ["O", 0.0047, 0.1131, 0.6897], ["O", 0.6721, 0.9457, 0.6983], ["O", 0.1947, 0.3366, 0.9657], ["Ga", 0.2613, 0.7729, 0.8785], ["O", 0.678, 0.326, 0.9636], ["Be", 0.5893, 0.0262, 0.7097], ["Be", 0.1371, 0.3196, 0.7549], ["O", 0.3841, 0.179, 0.636], ["Be", 0.4289, 0.3569, 0.8422], ["Ga", 0.9837, 0.2169, 0.8093], ["O", 0.5034, 0.7091, 0.7768], ["O", 0.4756, 0.4733, 0.8665], ["Be", 0.2512, 0.4902, 0.9438], ["O", 0.1958, 0.006, 0.6788], ["O", 0.1054, 0.4139, 0.9227], ["O", 0.1879, 0.6331, 0.6873], ["Ga", 0.8847, 0.8645, 0.7526], ["O", 0.5657, 0.3719, 0.8277], ["Be", 0.3166, 0.0015, 0.9518], ["Be", 0.3726, 0.4059, 0.7052], ["Ga", 0.57, 0.8895, 0.6624], ["Ga", 0.081, 0.721, 0.7693], ["O", 0.2535, 0.265, 0.7253], ["O", 0.9963, 0.9982, 0.6346], ["O", 0.6678, 0.4374, 0.7383], ["O", 0.4758, 0.4803, 0.6359], ["O", 0.8578, 0.6909, 0.6339], ["Be", 0.4058, 0.56, 0.6559], ["Be", 0.4974, 0.3489, 0.6509], ["O", 0.1255, 0.6401, 0.7996], ["O", 0.3849, 0.5581, 0.9204], ["O", 0.7319, 0.7196, 0.7307], ["Ga", 0.734, 0.3931, 0.8453], ["O", 0.9662, 0.5992, 0.7383], ["Ga", 0.8087, 0.819, 0.8877], ["Ga", 0.9311, 0.3576, 0.9438], ["Be", 0.0498, 0.6254, 0.8357], ["O", 0.527, 0.9798, 0.7469], ["O", 0.5128, 0.4986, 0.9646], ["O", 0.9838, 0.2478, 0.7381], ["O", 0.7315, 0.7968, 0.8122], ["Be", 0.3845, 0.5973, 0.7523], ["Ga", 0.0347, 0.868, 0.656], ["O", 0.5949, 0.188, 0.9138], ["O", 0.749, 0.2387, 0.8381], ["O", 0.157, 0.0346, 0.8652], ["Ga", 0.8539, 0.5446, 0.657], ["O", 0.8765, 0.5633, 0.8273], ["Ga", 0.5658, 0.6481, 0.9397], ["Be", 0.1701, 0.6848, 0.9483], ["Be", 0.82, 0.5091, 0.7249], ["Ga", 0.3506, 0.0014, 0.6608], ["O", 0.1836, 0.8582, 0.6346], ["O", 0.6701, 0.1922, 0.7029], ["Be", 0.9348, 0.8651, 0.948], ["O", 0.134, 0.3223, 0.6356], ["Ga", 0.1557, 0.0335, 0.9048], ["O", 0.4823, 0.0351, 0.9633], ["Ga", 0.3615, 0.5412, 0.8807], ["O", 0.2896, 0.6375, 0.9633], ["O", 0.6692, 0.3818, 0.637], ["O", 0.2237, 0.8155, 0.7395], ["O", 0.1807, 0.3701, 0.8729], ["O", 0.8537, 0.7182, 0.9633], ["Be", 0.3306, 0.6308, 0.6964], ["O", 0.1588, 0.6788, 0.9124], ["O", 0.9019, 0.8157, 0.8517], ["O", 0.9609, 0.3189, 0.6821], ["O", 0.5966, 0.2041, 0.7838], ["O", 0.3053, 0.0074, 0.9168], ["Be", 0.3795, 0.8541, 0.7297], ["O", 0.4009, 0.7161, 0.7264], ["Be", 0.6087, 0.6787, 0.7933], ["O", 0.4706, 0.5283, 0.7306], ["O", 0.8244, 0.1518, 0.6348], ["O", 0.9914, 0.5039, 0.6364], ["Be", 0.1368, 0.1407, 0.8455], ["O", 0.4907, 0.6985, 0.6767], ["Ga", 0.8335, 0.6961, 0.8134], ["O", 0.8278, 0.1847, 0.7875], ["Be", 0.3499, 0.2375, 0.747], ["O", 0.8437, 0.1864, 0.9628], ["Be", 0.4571, 0.0594, 0.9011], ["O", 0.9611, 0.8902, 0.9136], ["O", 0.6655, 0.6555, 0.905], ["Be", 0.8326, 0.92, 0.838], ["O", 0.8776, 0.4073, 0.9101], ["O", 0.7243, 0.9054, 0.865], ["Be", 0.0707, 0.8765, 0.855], ["Be", 0.5934, 0.1826, 0.9475], ["O", 0.6516, 0.5666, 0.7823], ["O", 0.4434, 0.9536, 0.8765], ["Be", 0.1611, 0.5179, 0.7927], ["O", 0.6888, 0.4325, 0.8819], ["Be", 0.6909, 0.1622, 0.8083], ["O", 0.2905, 0.4661, 0.683], ["Ga", 0.0977, 0.7106, 0.7091], ["O", 0.0607, 0.5311, 0.8636], ["O", 0.6696, 0.8483, 0.6347], ["Ga", 0.5712, 0.2933, 0.7102], ["Ga", 0.9758, 0.1529, 0.653], ["Be", 0.0406, 0.5195, 0.8989], ["O", 0.1409, 0.7862, 0.8503], ["Ga", 0.6069, 0.9101, 0.778], ["Be", 0.8159, 0.3088, 0.6908], ["O", 0.4293, 0.9414, 0.6918], ["O", 0.4899, 0.9801, 0.6366], ["Ga", 0.5923, 0.7504, 0.7135], ["O", 0.0495, 0.9359, 0.7329], ["Ga", 0.5529, 0.8994, 0.8532], ["Be", 0.1382, 0.3111, 0.9045], ["O", 0.1052, 0.4063, 0.8188], ["O", 0.3128, 0.6191, 0.6353], ["Be", 0.9857, 0.2292, 0.7061]]}, "structure_after_r2scan": {"lattice_angstrom": [[9.228, 5.328, 0.0], [-9.228, 5.328, 0.0], [0.0, 0.0, 45.684]], "sites_fractional": [["Si", 0.9978, 0.4989, 0.6], ["Si", 0.171, 0.8349, 0.5984], ["Si", 0.9989, 0.9967, 0.5983], ["Si", 0.1614, 0.3297, 0.5998], ["Si", 0.3288, 0.6562, 0.6007], ["Si", 0.3412, 0.1668, 0.6004], ["Si", 0.4953, 0.4961, 0.6003], ["Si", 0.6655, 0.8343, 0.6006], ["Si", 0.4989, 0.9949, 0.5992], ["Si", 0.6664, 0.3395, 0.6014], ["Si", 0.8347, 0.6692, 0.5988], ["Si", 0.8298, 0.1633, 0.5998], ["C", 0.1663, 0.6646, 0.5869], ["C", 0.3358, 0.0003, 0.5854], ["C", 0.1692, 0.1653, 0.5875], ["C", 0.3299, 0.494, 0.5858], ["C", 0.4962, 0.8274, 0.5863], ["C", 0.5008, 0.3344, 0.5859], ["C", 0.6646, 0.6653, 0.5873], ["C", 0.8332, 0.9989, 0.5855], ["C", 0.6647, 0.1681, 0.5877], ["C", 0.8335, 0.5007, 0.5864], ["C", 0.0021, 0.8332, 0.5853], ["C", 0.997, 0.3323, 0.5861], ["Si", 0.1669, 0.6661, 0.545], ["Si", 0.334, 0.0004, 0.5445], ["Si", 0.1677, 0.1669, 0.5451], ["Si", 0.3327, 0.4988, 0.5447], ["Si", 0.4989, 0.8316, 0.545], ["Si", 0.5002, 0.3335, 0.5448], ["Si", 0.6658, 0.6663, 0.5452], ["Si", 0.8331, 0.9997, 0.5446], ["Si", 0.6663, 0.1674, 0.5454], ["Si", 0.8331, 0.4996, 0.5448], ["Si", 0.0003, 0.8334, 0.5442], ["Si", 0.9994, 0.3333, 0.5448], ["C", 0.1667, 0.5, 0.5311], ["C", 0.3333, 0.8333, 0.5311], ["C", 0.1667, 1.0, 0.5311], ["C", 0.3333, 0.3333, 0.5311], ["C", 0.5, 0.6667, 0.5311], ["C", 0.5, 0.1667, 0.5311], ["C", 0.6667, 0.5, 0.5311], ["C", 0.8333, 0.8333, 0.5311], ["C", 0.6667, 1.0, 0.5311], ["C", 0.8333, 0.3333, 0.5311], ["C", 0.0, 0.6667, 0.5311], ["C", 0.0, 0.1667, 0.5311], ["Si", 0.1667, 0.5, 0.4896], ["Si", 0.3333, 0.8333, 0.4896], ["Si", 0.1667, 1.0, 0.4896], ["Si", 0.3333, 0.3333, 0.4896], ["Si", 0.5, 0.6667, 0.4896], ["Si", 0.5, 0.1667, 0.4896], ["Si", 0.6667, 0.5, 0.4896], ["Si", 0.8333, 0.8333, 0.4896], ["Si", 0.6667, 1.0, 0.4896], ["Si", 0.8333, 0.3333, 0.4896], ["Si", 0.0, 0.6667, 0.4896], ["Si", 0.0, 0.1667, 0.4896], ["C", 0.1667, 0.6667, 0.4758], ["C", 0.3333, 0.0, 0.4758], ["C", 0.1667, 0.1667, 0.4758], ["C", 0.3333, 0.5, 0.4758], ["C", 0.5, 0.8333, 0.4758], ["C", 0.5, 0.3333, 0.4758], ["C", 0.6667, 0.6667, 0.4758], ["C", 0.8333, 0.0, 0.4758], ["C", 0.6667, 0.1667, 0.4758], ["C", 0.8333, 0.5, 0.4758], ["C", 0.0, 0.8333, 0.4758], ["C", 0.0, 0.3333, 0.4758], ["Si", 0.1667, 0.6667, 0.4345], ["Si", 0.3333, 0.0, 0.4345], ["Si", 0.1667, 0.1667, 0.4345], ["Si", 0.3333, 0.5, 0.4345], ["Si", 0.5, 0.8333, 0.4345], ["Si", 0.5, 0.3333, 0.4345], ["Si", 0.6667, 0.6667, 0.4345], ["Si", 0.8333, 0.0, 0.4345], ["Si", 0.6667, 0.1667, 0.4345], ["Si", 0.8333, 0.5, 0.4345], ["Si", 0.0, 0.8333, 0.4345], ["Si", 0.0, 0.3333, 0.4345], ["C", 1.0, 0.5, 0.4209], ["C", 0.1667, 0.8333, 0.4209], ["C", 0.0, 0.0, 0.4209], ["C", 0.1667, 0.3333, 0.4209], ["C", 0.3333, 0.6667, 0.4209], ["C", 0.3333, 0.1667, 0.4209], ["C", 0.5, 0.5, 0.4209], ["C", 0.6667, 0.8333, 0.4209], ["C", 0.5, 1.0, 0.4209], ["C", 0.6667, 0.3333, 0.4209], ["C", 0.8333, 0.6667, 0.4209], ["C", 0.8333, 0.1667, 0.4209], ["Si", 1.0, 0.5, 0.3794], ["Si", 0.1667, 0.8333, 0.3794], ["Si", 0.0, 0.0, 0.3794], ["Si", 0.1667, 0.3333, 0.3794], ["Si", 0.3333, 0.6667, 0.3794], ["Si", 0.3333, 0.1667, 0.3794], ["Si", 0.5, 0.5, 0.3794], ["Si", 0.6667, 0.8333, 0.3794], ["Si", 0.5, 1.0, 0.3794], ["Si", 0.6667, 0.3333, 0.3794], ["Si", 0.8333, 0.6667, 0.3794], ["Si", 0.8333, 0.1667, 0.3794], ["C", 0.1667, 0.6667, 0.3656], ["C", 0.3333, 0.0, 0.3656], ["C", 0.1667, 0.1667, 0.3656], ["C", 0.3333, 0.5, 0.3656], ["C", 0.5, 0.8333, 0.3656], ["C", 0.5, 0.3333, 0.3656], ["C", 0.6667, 0.6667, 0.3656], ["C", 0.8333, 0.0, 0.3656], ["C", 0.6667, 0.1667, 0.3656], ["C", 0.8333, 0.5, 0.3656], ["C", 0.0, 0.8333, 0.3656], ["C", 0.0, 0.3333, 0.3656], ["H", 0.1667, 0.6667, 0.3422], ["H", 0.3333, 0.0, 0.3422], ["H", 0.1667, 0.1667, 0.3422], ["H", 0.3333, 0.5, 0.3422], ["H", 0.5, 0.8333, 0.3422], ["H", 0.5, 0.3333, 0.3422], ["H", 0.6667, 0.6667, 0.3422], ["H", 0.8333, 0.0, 0.3422], ["H", 0.6667, 0.1667, 0.3422], ["H", 0.8333, 0.5, 0.3422], ["H", 0.0, 0.8333, 0.3422], ["H", 0.0, 0.3333, 0.3422], ["Si", 0.0015, 0.5073, 0.001], ["Si", 0.1698, 0.8337, 0.001], ["Si", 0.0022, 0.0022, 0.0008], ["Si", 0.1725, 0.3361, 0.0015], ["Si", 0.3262, 0.6615, 0.9992], ["Si", 0.3296, 0.1643, 0.001], ["Si", 0.5038, 0.4993, 0.0003], ["Si", 0.6616, 0.8287, 0.9971], ["Si", 0.4981, 0.0051, 0.9997], ["Si", 0.6687, 0.3338, 0.9992], ["Si", 0.836, 0.6756, 0.9987], ["Si", 0.8351, 0.1691, 0.9991], ["C", 0.167, 0.6682, 0.0149], ["C", 0.333, 0.0007, 0.0148], ["C", 0.166, 0.1679, 0.015], ["C", 0.3372, 0.5029, 0.0141], ["C", 0.4964, 0.8336, 0.011], ["C", 0.4997, 0.3307, 0.0133], ["C", 0.6675, 0.6688, 0.0136], ["C", 0.8307, 0.9984, 0.0118], ["C", 0.6681, 0.1668, 0.0137], ["C", 0.8325, 0.5042, 0.0127], ["C", 0.0038, 0.8363, 0.014], ["C", 0.0023, 0.337, 0.0131], ["Si", 0.1668, 0.667, 0.0556], ["Si", 0.3332, 0.0001, 0.0555], ["Si", 0.1665, 0.1667, 0.0557], ["Si", 0.3343, 0.501, 0.0551], ["Si", 0.4993, 0.8331, 0.054], ["Si", 0.5, 0.3326, 0.0548], ["Si", 0.667, 0.6673, 0.0546], ["Si", 0.832, 0.999, 0.0542], ["Si", 0.6667, 0.1663, 0.0548], ["Si", 0.8327, 0.5009, 0.0545], ["Si", 0.0007, 0.8336, 0.0551], ["Si", 0.0002, 0.3339, 0.0548], ["C", 0.1667, 0.5, 0.0688], ["C", 0.3333, 0.8333, 0.0688], ["C", 0.1667, 1.0, 0.0688], ["C", 0.3333, 0.3333, 0.0688], ["C", 0.5, 0.6667, 0.0688], ["C", 0.5, 0.1667, 0.0688], ["C", 0.6667, 0.5, 0.0688], ["C", 0.8333, 0.8333, 0.0688], ["C", 0.6667, 1.0, 0.0688], ["C", 0.8333, 0.3333, 0.0688], ["C", 0.0, 0.6667, 0.0688], ["C", 0.0, 0.1667, 0.0688], ["Si", 0.1667, 0.5, 0.1102], ["Si", 0.3333, 0.8333, 0.1102], ["Si", 0.1667, 1.0, 0.1102], ["Si", 0.3333, 0.3333, 0.1102], ["Si", 0.5, 0.6667, 0.1102], ["Si", 0.5, 0.1667, 0.1102], ["Si", 0.6667, 0.5, 0.1102], ["Si", 0.8333, 0.8333, 0.1102], ["Si", 0.6667, 1.0, 0.1102], ["Si", 0.8333, 0.3333, 0.1102], ["Si", 0.0, 0.6667, 0.1102], ["Si", 0.0, 0.1667, 0.1102], ["C", 0.1667, 0.6667, 0.124], ["C", 0.3333, 0.0, 0.124], ["C", 0.1667, 0.1667, 0.124], ["C", 0.3333, 0.5, 0.124], ["C", 0.5, 0.8333, 0.124], ["C", 0.5, 0.3333, 0.124], ["C", 0.6667, 0.6667, 0.124], ["C", 0.8333, 0.0, 0.124], ["C", 0.6667, 0.1667, 0.124], ["C", 0.8333, 0.5, 0.124], ["C", 0.0, 0.8333, 0.124], ["C", 0.0, 0.3333, 0.124], ["Si", 0.1667, 0.6667, 0.1654], ["Si", 0.3333, 0.0, 0.1654], ["Si", 0.1667, 0.1667, 0.1654], ["Si", 0.3333, 0.5, 0.1654], ["Si", 0.5, 0.8333, 0.1654], ["Si", 0.5, 0.3333, 0.1654], ["Si", 0.6667, 0.6667, 0.1654], ["Si", 0.8333, 0.0, 0.1654], ["Si", 0.6667, 0.1667, 0.1654], ["Si", 0.8333, 0.5, 0.1654], ["Si", 0.0, 0.8333, 0.1654], ["Si", 0.0, 0.3333, 0.1654], ["C", 1.0, 0.5, 0.179], ["C", 0.1667, 0.8333, 0.179], ["C", 0.0, 0.0, 0.179], ["C", 0.1667, 0.3333, 0.179], ["C", 0.3333, 0.6667, 0.179], ["C", 0.3333, 0.1667, 0.179], ["C", 0.5, 0.5, 0.179], ["C", 0.6667, 0.8333, 0.179], ["C", 0.5, 1.0, 0.179], ["C", 0.6667, 0.3333, 0.179], ["C", 0.8333, 0.6667, 0.179], ["C", 0.8333, 0.1667, 0.179], ["Si", 1.0, 0.5, 0.2205], ["Si", 0.1667, 0.8333, 0.2205], ["Si", 0.0, 0.0, 0.2205], ["Si", 0.1667, 0.3333, 0.2205], ["Si", 0.3333, 0.6667, 0.2205], ["Si", 0.3333, 0.1667, 0.2205], ["Si", 0.5, 0.5, 0.2205], ["Si", 0.6667, 0.8333, 0.2205], ["Si", 0.5, 1.0, 0.2205], ["Si", 0.6667, 0.3333, 0.2205], ["Si", 0.8333, 0.6667, 0.2205], ["Si", 0.8333, 0.1667, 0.2205], ["C", 0.1667, 0.6667, 0.2343], ["C", 0.3333, 0.0, 0.2343], ["C", 0.1667, 0.1667, 0.2343], ["C", 0.3333, 0.5, 0.2343], ["C", 0.5, 0.8333, 0.2343], ["C", 0.5, 0.3333, 0.2343], ["C", 0.6667, 0.6667, 0.2343], ["C", 0.8333, 0.0, 0.2343], ["C", 0.6667, 0.1667, 0.2343], ["C", 0.8333, 0.5, 0.2343], ["C", 0.0, 0.8333, 0.2343], ["C", 0.0, 0.3333, 0.2343], ["H", 0.1667, 0.6667, 0.2577], ["H", 0.3333, 0.0, 0.2577], ["H", 0.1667, 0.1667, 0.2577], ["H", 0.3333, 0.5, 0.2577], ["H", 0.5, 0.8333, 0.2577], ["H", 0.5, 0.3333, 0.2577], ["H", 0.6667, 0.6667, 0.2577], ["H", 0.8333, 0.0, 0.2577], ["H", 0.6667, 0.1667, 0.2577], ["H", 0.8333, 0.5, 0.2577], ["H", 0.0, 0.8333, 0.2577], ["H", 0.0, 0.3333, 0.2577], ["O", 0.015, 0.5281, 0.9649], ["O", 0.6476, 0.8118, 0.9611], ["Be", 0.8648, 0.1191, 0.7593], ["O", 0.7842, 0.9489, 0.7594], ["O", 0.4294, 0.1451, 0.7366], ["O", 0.3827, 0.6926, 0.8619], ["Be", 0.6206, 0.5455, 0.7455], ["O", 0.9716, 0.065, 0.8352], ["O", 0.5872, 0.96, 0.8158], ["Be", 0.1733, 0.177, 0.9535], ["O", 0.2723, 0.2412, 0.8305], ["O", 0.9751, 0.7082, 0.682], ["Be", 0.1029, 0.4132, 0.8522], ["O", 0.1091, 0.1922, 0.7817], ["O", 0.2992, 0.136, 0.9652], ["O", 0.956, 0.7771, 0.7832], ["O", 0.4738, 0.3388, 0.6858], ["Be", 0.2529, 0.2403, 0.7975], ["O", 0.163, 0.1873, 0.919], ["O", 0.3819, 0.2835, 0.7776], ["Ga", 0.1373, 0.0709, 0.7085], ["Be", 0.6067, 0.5026, 0.8859], ["O", 0.1932, 0.8326, 0.9646], ["O", 0.7989, 0.438, 0.6922], ["Ga", 0.5701, 0.3471, 0.7883], ["Be", 0.7159, 0.3304, 0.9044], ["O", 0.0197, 0.0116, 0.9646], ["Be", 0.5114, 0.0983, 0.7586], ["O", 0.2228, 0.4687, 0.7651], ["Ga", 0.127, 0.469, 0.6624], ["O", 0.0041, 0.1062, 0.6897], ["O", 0.67, 0.9349, 0.6994], ["O", 0.1943, 0.3309, 0.9659], ["Ga", 0.2603, 0.7629, 0.8789], ["O", 0.6768, 0.3209, 0.9638], ["Be", 0.5862, 0.0156, 0.7092], ["Be", 0.1358, 0.3009, 0.7554], ["O", 0.3804, 0.1756, 0.6362], ["Be", 0.4265, 0.3422, 0.8428], ["Ga", 0.9808, 0.1995, 0.8094], ["O", 0.4975, 0.6915, 0.7786], ["O", 0.4736, 0.4611, 0.8666], ["Be", 0.25, 0.4837, 0.9441], ["O", 0.1943, 0.9927, 0.6794], ["O", 0.1036, 0.4057, 0.9229], ["O", 0.1883, 0.6246, 0.6888], ["Ga", 0.8833, 0.8482, 0.7526], ["O", 0.5617, 0.3544, 0.8282], ["Be", 0.3164, 0.9968, 0.9524], ["Be", 0.371, 0.3934, 0.7059], ["Ga", 0.5602, 0.8825, 0.6629], ["Ga", 0.0727, 0.7011, 0.7704], ["O", 0.251, 0.2501, 0.7262], ["O", 0.9967, 0.9917, 0.6351], ["O", 0.6658, 0.4244, 0.7393], ["O", 0.4744, 0.4751, 0.6365], ["O", 0.8576, 0.6854, 0.6346], ["Be", 0.4041, 0.5532, 0.6564], ["Be", 0.4955, 0.3426, 0.6513], ["O", 0.1204, 0.6218, 0.8004], ["O", 0.3835, 0.5497, 0.9207], ["O", 0.7281, 0.7036, 0.7311], ["Ga", 0.7309, 0.3776, 0.8457], ["O", 0.9628, 0.5891, 0.7383], ["Ga", 0.8077, 0.8065, 0.8887], ["Ga", 0.9302, 0.3528, 0.9443], ["Be", 0.0462, 0.6106, 0.8364], ["O", 0.5206, 0.9601, 0.7496], ["O", 0.5124, 0.4933, 0.9651], ["O", 0.9818, 0.2303, 0.7389], ["O", 0.7259, 0.7813, 0.8135], ["Be", 0.3833, 0.5772, 0.7533], ["Ga", 0.0328, 0.8568, 0.6559], ["O", 0.5957, 0.1777, 0.9144], ["O", 0.7492, 0.2252, 0.8384], ["O", 0.1528, 0.019, 0.8658], ["Ga", 0.8513, 0.5355, 0.6571], ["O", 0.873, 0.5496, 0.8282], ["Ga", 0.5649, 0.6412, 0.9402], ["Be", 0.168, 0.6789, 0.9485], ["Be", 0.816, 0.5001, 0.7249], ["Ga", 0.3512, 0.0005, 0.6593], ["O", 0.1826, 0.8538, 0.6344], ["O", 0.6756, 0.1843, 0.7065], ["Be", 0.9349, 0.8591, 0.9486], ["O", 0.1335, 0.3173, 0.6362], ["Ga", 0.1548, 0.024, 0.9054], ["O", 0.4815, 0.0307, 0.9639], ["Ga", 0.3596, 0.5288, 0.881], ["O", 0.2872, 0.6314, 0.9635], ["O", 0.6667, 0.3757, 0.6373], ["O", 0.2222, 0.7994, 0.7423], ["O", 0.1788, 0.3581, 0.8734], ["O", 0.8511, 0.7131, 0.9638], ["Be", 0.33, 0.6203, 0.6974], ["O", 0.1563, 0.6704, 0.9125], ["O", 0.898, 0.8006, 0.8525], ["O", 0.9622, 0.3152, 0.6836], ["O", 0.5958, 0.1897, 0.7846], ["O", 0.3067, 0.002, 0.9174], ["Be", 0.3755, 0.8255, 0.738], ["O", 0.4007, 0.7005, 0.728], ["Be", 0.603, 0.6613, 0.7948], ["O", 0.4669, 0.5108, 0.732], ["O", 0.8264, 0.1516, 0.6354], ["O", 0.9905, 0.4985, 0.6369], ["Be", 0.1334, 0.1247, 0.846], ["O", 0.4887, 0.6904, 0.6777], ["Ga", 0.829, 0.6811, 0.8139], ["O", 0.8229, 0.164, 0.7879], ["Be", 0.3465, 0.2194, 0.7475], ["O", 0.8411, 0.1818, 0.9632], ["Be", 0.4569, 0.0503, 0.9017], ["O", 0.9604, 0.8806, 0.9144], ["O", 0.6636, 0.6426, 0.9054], ["Be", 0.8288, 0.9052, 0.839], ["O", 0.8764, 0.4014, 0.9106], ["O", 0.7228, 0.8932, 0.8662], ["Be", 0.0662, 0.8611, 0.8556], ["Be", 0.5945, 0.1761, 0.9481], ["O", 0.6481, 0.552, 0.7835], ["O", 0.4428, 0.9425, 0.8775], ["Be", 0.157, 0.5, 0.7933], ["O", 0.6838, 0.4179, 0.8821], ["Be", 0.689, 0.1474, 0.8088], ["O", 0.2901, 0.4573, 0.684], ["Ga", 0.0999, 0.7064, 0.7099], ["O", 0.0579, 0.5166, 0.8639], ["O", 0.6648, 0.8455, 0.6355], ["Ga", 0.5696, 0.2807, 0.7107], ["Ga", 0.9756, 0.1452, 0.6528], ["Be", 0.0387, 0.5102, 0.8991], ["O", 0.1371, 0.7718, 0.8507], ["Ga", 0.6082, 0.8935, 0.78], ["Be", 0.8157, 0.3016, 0.6921], ["O", 0.4412, 0.944, 0.6883], ["O", 0.4881, 0.9783, 0.6352], ["Ga", 0.5951, 0.7436, 0.7136], ["O", 0.0485, 0.9229, 0.7329], ["Ga", 0.5509, 0.8859, 0.8543], ["Be", 0.1353, 0.3016, 0.9051], ["O", 0.1006, 0.3889, 0.8192], ["O", 0.3124, 0.615, 0.6359], ["Be", 0.9858, 0.2213, 0.7065]]}, "definitions": "The barrier for holes is the channel's valence edge less the insulator's, and that for electrons is the insulator's conduction edge less the channel's. By our own rule, the glass's valence edge passes over one filled level for every 20 anions, which in oxides usually puts it 0.2 to 0.7 eV under the highest, and with nitrogen can put it further. Its conduction edge passes over up to as many empty levels that are spread over fewer than ten atoms.", "run_times": ["r²SCAN and HSE06 on the channel's crystal (8 atoms): 8 s on 16 vCPUs (Intel Xeon).", "melt, quench and vibrations of the glass with PET-MAD, 6 runs (132 atoms): 1,342 to 3,944 s each on 4 vCPUs (AMD EPYC, Intel Xeon).", "r²SCAN relaxation of the glass in the DFT code, 6 runs (132 atoms): 163 to 310 s each on 16 vCPUs (AMD EPYC, Intel Xeon).", "levels of the glass in the DFT code, once with HSE06 and twice with dielectric-dependent PBE0, 6 runs (132 atoms): 235 to 368 s each on 16 vCPUs (AMD EPYC).", "melt and quench of the insulator on the channel with PET-MAD, 10 runs (312 atoms): 1,111 to 2,030 s each on 16 vCPUs (AMD EPYC, Intel Xeon).", "r²SCAN relaxation of the stack in the DFT code, 10 runs (408 atoms): 154 to 511 s each on 16 vCPUs (AMD EPYC, Intel Xeon)."]}